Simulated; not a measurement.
{"formula": "NiRh2Se4", "space_group": "Fd-3m", "property": "relaxed structure and formation energy", "method": {"name": "r²SCAN", "program": "dft", "known_error": "On compounds other than oxides and halides in our tests, it missed measured formation enthalpies by 0.06 eV per atom and volumes by 1.6% on average. Its competing phases and elements may have used any of our builds. Put on one zero, their energies agreed within 0.13 meV per atom in nine of ten, but about one magnetic run in fifty ended in another state."}, "notes": ["A learned potential took the relaxation's first steps, and DFT finished it. No distortion of lower symmetry was looked for, except any that an order of spins or orbitals brings, so the crystal may be unstable against one.", "The hull is built from a list of measured and predicted phases of these elements, in the same method. Most of those were relaxed by a learned potential and then loosely by DFT, which in a few left the potential's cell as it was.", "In our tests the cohesive energies of 22 transition metals missed by 0.4 eV per atom on average, and a compound carries its elements' errors in proportion.", "The states at the Fermi level are averaged over about 0.1 eV.", "The formation energy is relative to ferromagnetic fcc Ni, fcc Rh and trigonal Se."], "structure": {"origin_choice": 2, "cell": {"a": 10.16}, "sites": [["Ni", "8a", 0.125, 0.125, 0.125], ["Rh", "16d", 0.5, 0.5, 0.5], ["Se", "32e", 0.2553, 0.2553, 0.2553]], "relaxed_in": "r²SCAN", "before_relaxation": {"source": "a guess, made by putting other elements into another crystal's structure, and relaxing or resizing it with learned potentials", "space_group": "Fd-3m", "origin_choice": 2, "cell": {"a": 10.177}, "sites": [["Ni", "8a", 0.125, 0.125, 0.125], ["Rh", "16d", 0.5, 0.5, 0.5], ["Se", "32e", 0.2556, 0.2556, 0.2556]]}}, "values": {"formation_energy_eV_per_atom": -0.484, "energy_above_hull_meV_per_atom": 0, "cohesive_energy_eV_per_atom": 4.15, "band_gap_eV": 0.0, "states_at_fermi_level_per_eV_per_atom": 0.39, "unenhanced_sommerfeld_coefficient_mJ_per_K2_per_mol_of_atoms": 0.92, "density_g_per_cm3": 7.35, "volume_Å3_per_atom": 18.73, "magnetic_order": "none", "dimensions_of_bonding": 3, "is_polar": false, "nearest_neighbours_Å": {"Ni–Se": 2.29, "Rh–Se": 2.49}, "neighbours": {"Ni": "4 Se at 2.29 Å [NiSe₄ tetrahedron]", "Rh": "6 Se at 2.49 Å [RhSe₆ octahedron]", "Se": "1 Ni at 2.29 Å and 3 Rh at 2.49 Å"}, "shortest_distances_of_other_pairs_Å": {"Rh–Rh": 3.59}, "lowest_mixture_of_other_formulas": [{"formula": "Ni3Rh3Se8", "space_group": "R-3m", "share_of_atoms": 0.571, "formation_energy_eV_per_atom": -0.455, "structure_is_by_analogy": true}, {"formula": "Rh2Se3", "space_group": "Pbcn", "share_of_atoms": 0.408, "formation_energy_eV_per_atom": -0.512, "structure_is_from": "the Materials Project"}, {"formula": "Ni", "share_of_atoms": 0.02}], "energy_above_that_mixture_meV_per_atom": -15}, "measured": ["Measured on NiRh2Se4 (C2/m): volume 17.74 Å³/atom (diffraction).", "Measured on NiRh2Se4 (C2/m): volume 17.75 Å³/atom (diffraction)."], "notes_on_the_results": {"notes": ["Through its 4 Se, Ni shares corners with 12 Rh. Through its 6 Se, Rh shares edges with 6 Rh, and corners with 6 Ni.", "Another structure of this formula, a measured one (COD 1008058) in space group C2/m, lies 49 meV per atom above the crystal.", "The relaxed crystal is itself among the listed phases, one built by analogy with a form of NiRh₂S₄.", "No lower state came from starting with parallel or opposed spins."]}, "run_times": {"relaxation_and_ground_state": ["The learned potential PET-OMat, first guess at the structure, which DFT may not use (14 atoms): 7 s on 4 vCPUs (Intel Xeon).", "r²SCAN single point, 7 runs (14 atoms): from 14 s (6×6×6 k-mesh, light settings) to 44 s (6×6×6 k-mesh, spin-polarised, light settings) on 4 vCPUs (Intel Xeon), summing to 3.3 min.", "r²SCAN single point, 2 runs (28 atoms, 108 k-points, spin-polarised, light settings): 23 to 55 s each on 16 vCPUs (Intel Xeon).", "r²SCAN relaxation (14 atoms, 6×6×6 k-mesh, 5 steps): 10 s on 16 vCPUs (Intel Xeon).", "r²SCAN single point with band energies (14 atoms, 6×6×6 k-mesh, bands at 47 k-points): 13 s on 16 vCPUs (Intel Xeon).", "Together these used 40 vCPU-minutes."]}}